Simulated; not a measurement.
{"formula": "Sn(SeO3)2", "space_group": "Pa-3", "property": "relaxed structure and formation energy", "method": {"name": "r²SCAN", "program": "dft", "known_error": "On oxides and halides in our tests, it missed measured formation enthalpies by 0.07 eV per atom and volumes by 1% on average. Its competing phases and elements may have used any of our builds. Put on one zero, their energies agreed within 0.13 meV per atom in nine of ten, but about one magnetic run in fifty ended in another state."}, "notes": ["A learned potential took the relaxation's first steps, and DFT finished it. No distortion of lower symmetry was looked for, except any that an order of spins or orbitals brings, so the crystal may be unstable against one.", "The values with spin–orbit coupling rest on a further run, with no atom moved. All the others leave it out.", "The hull is built from a list of measured and predicted phases of these elements, in the same method. Most of those were relaxed by a learned potential and then loosely by DFT, which in a few left the potential's cell as it was.", "The gap in r²SCAN is typically 20 to 30% too narrow, by our tests."], "values": {"formation_energy_eV_per_atom": -1.139, "energy_above_hull_meV_per_atom": 0, "cohesive_energy_eV_per_atom": 3.96, "band_gap_eV": 3.69, "gap_is_direct": false, "least_direct_gap_eV": 3.83, "density_g_per_cm3": 4.45, "volume_Å3_per_atom": 15.46, "magnetic_order": "none", "formation_energy_with_spin_orbit_eV_per_atom": -1.134, "band_gap_with_spin_orbit_eV": 3.69, "least_direct_gap_with_spin_orbit_eV": 3.83, "dimensions_of_bonding": 3, "is_polar": false, "nearest_neighbours_Å": {"Se–O": 1.71, "Sn–O": 2.05}, "neighbours": {"Sn": "6 O at 2.05 Å [SnO₆ octahedron]", "Se": "3 O at 1.71 Å [SeO₃ trigonal pyramid]", "O": "1 Se at 1.71 Å and 1 Sn at 2.05 Å (Se–O–Sn 126°)"}, "lowest_mixture_of_other_formulas": [{"formula": "SeO2", "space_group": "P4_2/mbc", "share_of_atoms": 0.667, "formation_energy_eV_per_atom": -0.705, "structure_is_from": "the Materials Project"}, {"formula": "SnO2", "space_group": "P4_2/mnm", "share_of_atoms": 0.333, "formation_energy_eV_per_atom": -1.869, "structure_is_from": "the Materials Project"}], "energy_above_that_mixture_meV_per_atom": -46}, "measured": ["Measured: density 4.534 g/cm³ (α, cubic, single crystal, calculated from X-ray cell)."], "structure": {"cell": {"a": 8.226}, "sites": [["Sn", "4a", 0, 0, 0], ["Se", "8c", 0.3332, 0.3332, 0.3332], ["O", "24d", 0.0332, 0.7446, 0.465]], "relaxed_in": "r²SCAN", "before_relaxation": {"source": "a calculated one from the Materials Project", "space_group": "Pa-3", "cell": {"a": 8.234}, "sites": [["Sn", "4a", 0, 0, 0], ["Se", "8c", 0.3329, 0.3329, 0.3329], ["O", "24d", 0.0333, 0.7446, 0.4653]]}}, "notes_on_the_results": {"notes": ["Through its 6 O, Sn shares corners with 6 Se. Through its 3 O, Se shares corners with 3 Sn.", "The formation energy is relative to grey Sn, trigonal Se and O₂ molecules.", "Another structure of this formula, one from the Materials Project in space group P2_1/c, lies 3 meV per atom above the crystal, which counts as a tie, and its volume is about 3% smaller.", "The relaxed crystal is itself among the listed phases, one from the Materials Project, and the Materials Project or the COD lists a sample in its space group.", "No moments survive from a start with parallel spins.", "The band gap is indirect, from a point near k = (0.33, 0.33, 0.33) to Γ. The least direct gap lies at Γ. Here k is in the reciprocal axes of the conventional cell."]}, "run_times": {"relaxation_and_ground_state": ["The learned potential PET-MAD, first guess at the structure, which DFT may not use (36 atoms): 15 s on 4 vCPUs (AMD EPYC).", "r²SCAN single point, 2 runs (36 atoms, 3×3×3 k-mesh): 13 s and 29 s (spin-polarised) on 4 vCPUs (AMD EPYC).", "r²SCAN single point (36 atoms, 5×5×5 k-mesh): 13 s on 16 vCPUs (AMD EPYC).", "r²SCAN relaxation (36 atoms, 3×3×3 k-mesh, 4 steps): 8 s on 16 vCPUs (AMD EPYC).", "r²SCAN single point with band energies, 3 runs (36 atoms, 3×3×3 k-mesh): from 8 s (bands at 11 k-points) to 15 s (bands at 31 k-points) on 16 vCPUs (AMD EPYC), summing to 33 s.", "r²SCAN+SOC single point with band energies (36 atoms, 3×3×3 k-mesh, bands at 10 k-points): 23 s on 16 vCPUs (AMD EPYC).", "Together these used 24 vCPU-minutes."]}}